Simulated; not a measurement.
{"formula": "AgC3N2H6S", "space_group": "P-1", "property": "point defect", "of": {"defect": "H vacancy", "site": ["H", "2i", 0.3956, 0.3421, 0.4953]}, "method": {"name": "r²SCAN+rVV10 supercell at one k-point, searched from several starting structures in PBEsol, corrected for its size, and set against HSE06's band edges", "program": "VASP 6.6.1, with our DFT code for the band edges and the permittivity, and pydefect 0.10.1 for the correction"}, "notes": ["The remaining notes are on the crystal's structure and ground state.", "r²SCAN+rVV10 puts Cu's and Ag's filled d levels too high, so such a compound's gap is typically 0.6 to 1.1 eV too narrow, and can close."], "caution": "Some of these results are doubtful; see the notes after them.", "values": {"host_band_gap_eV": 4.41, "stable_charges": [1, 0, -1], "further_charges_may_be_stable": true, "transition_levels": [{"charges": "+1/0", "above_valence_band_eV": 1.92, "below_conduction_band_eV": 2.49}, {"charges": "0/-1", "above_valence_band_eV": 3.87, "below_conduction_band_eV": 0.55}], "formation_energy_with_fermi_level_at_valence_band_top_eV": {"+1": -0.45, "0": 1.47, "-1": 5.34}, "formation_energy_with_fermi_level_in_mid_gap_eV": 1.47, "growth_for_these_energies": {"chemical_potentials_from_elements_at_0_K_eV": {"H": -0.45}, "in_equilibrium_with": ["the phases into which the crystal would decompose, in its place", "elemental Ag", "elemental C", "solid Ag₂S from the Materials Project", "solid C₃H₆N₆", "solid (NH₄)₂S from OQMD"]}, "unpaired_electrons": {"+1": 0, "0": 1, "-1": 0}, "capture_of_a_carrier": {"charge_before": 1, "captures": "electron", "zero_phonon_line_eV": 2.49, "relaxation_energy_eV": 1.19, "mean_phonon_energy_meV": 107, "huang_rhys_factor": null, "classical_barrier_to_nonradiative_capture_eV": 0.35, "emission_peak_if_radiative_eV": 1.3, "emission_width_at_300_K_eV": 0.86}}, "structure": {"cell": {"a": 5.909, "b": 6.994, "c": 7.371, "alpha": 73.72, "beta": 70.31, "gamma": 81.85}, "sites": [["Ag", "2i", 0.0287, 0.1491, 0.1051], ["C", "2i", 0.3915, 0.7541, 0.1337], ["C", "2i", 0.4621, 0.0629, 0.4116], ["C", "2i", 0.4997, 0.7169, 0.6337], ["N", "2i", 0.2424, 0.6766, 0.6912], ["N", "2i", 0.3988, 0.2592, 0.9345], ["H", "2i", 0.1904, 0.7002, 0.5679], ["H", "2i", 0.2215, 0.5295, 0.7613], ["H", "2i", 0.2708, 0.0466, 0.4383], ["H", "2i", 0.3956, 0.3421, 0.4953], ["H", "2i", 0.4381, 0.9907, 0.7216], ["H", "2i", 0.4358, 0.3632, 0.242], ["S", "2i", 0.0977, 0.7668, 0.2354]], "relaxed_in": "r²SCAN+rVV10", "starting_structure": "a measured one from the Crystallography Open Database"}, "ground_state": {"method": "r²SCAN+rVV10", "program": "our DFT code", "energy_above_hull_meV_per_atom": 168, "magnetic_order": "none"}, "notes_on_the_results": {"notes": ["Charges from +3 to −1 were calculated, in a supercell of 104 atoms whose images lie 9.8 Å apart. There, at one mean-value k-point, away from Γ, VASP relaxed eleven defect structures with PBEsol, and then, with r²SCAN+rVV10, the best at each charge that the defect held. A relaxation stops, often at its first step in the second functional, once it is predicted to gain under 4 meV more in the first or 8 meV in the second, and that gain is counted. One that runs out of steps may have up to 50 meV left. The size correction (after Kumagai and Oba) uses a static permittivity of 3.7 to 5.5 by axis. Of three sites it is on the one that is lowest at a charge of +1, by 1.48 and 1.93 eV in PBEsol. Its other charges were started only there, and on another site its levels may differ. Of the six sites that H has, only three were calculated.", "Aligned by the mean electrostatic potential, HSE06's valence-band top lies 0.56 eV below r²SCAN+rVV10's, and its conduction-band bottom 0.43 eV above r²SCAN+rVV10's, whose gap is 3.42 eV with the supercell's settings. Unless it is said below, a deep level stays put while those edges move, so its depth changes by that edge's shift.", "At a charge of +1, one Ag atom nearby moves 1.0 Å away from the site, and then has 1 N at 2.25 Å, 1 H at 2.38 Å and 2 S at 2.43 to 2.46 Å, while one other Ag atom moves 0.8 Å towards the site. At a charge of 0, with one unpaired electron and 84% of the atoms' spin on one C, one N and one Ag, its nearest C (at first 1.10 Å away) moves about 0.9 Å outwards. At a charge of −1, its nearest C (at first 1.10 Å away) moves about 0.2 Å inwards.", "By these energies the crystal can't form from H₂ and N₂ at 1000 K and 1 bar (−0.71 eV for H and −1.03 eV for N), so, of the growths that its competing phases allow, the one that needs the least of those gases is taken, whether or not it is the best. These energies put the crystal 168 meV per atom above its competing phases of other formulas, so it is taken as level with them, which narrows the chemical potentials' range or fixes them.", "At a charge of +1 the defect can capture an electron from the conduction-band bottom, which frees 2.49 eV. The atoms then move, by 13.0 amu^½ Å in mass-weighted distance, and give 1.19 eV to phonons, so the emission peaks at 1.30 eV. Of that relaxation, 0.18 eV is the correction for the cell's size, mostly for the ions' polarisation beyond it. The motion and its forces are only those within the cell. By the forces that set off that motion, the phonons' mean energy is 107 meV, and so the Huang–Rhys factor is 11. That makes the band 0.84 eV wide at half its height in the cold, and 0.86 eV at 300 K. The two states' parabolas cross 0.35 eV up, which is the classical barrier to capture without light. Any error in HSE06's gap passes into these energies. Stiff modes rule the phonons' mean energy, and far softer ones the atoms' motion, so that Huang–Rhys factor can't be trusted. The electron is taken from its band's edge, though by this method it first traps itself in this crystal, by 0.68 eV, which would lower the zero-phonon line by as much. In our tests in GaN, this method's emission peaks were 0.15 to 0.9 eV too low.", "A separate search, for the crystal's doping limits, found this defect lower, with a formation energy at the valence-band top of 3.54 eV at a charge of −1, though perhaps on another site. So a stable charge or a level may be missing or wrong here.", "With the Fermi level less than 0.45 eV above the valence-band top its energy is below zero, so it would form until it had pushed the Fermi level back. No growth is in equilibrium with so unstable a crystal. Its own atoms' chemical potentials are on average 0.17 eV higher than those that are used, and one element's may be many times that, which would shift the formation energies, but not the levels.", "By this method, the last electron at a charge of −1 is bound hardly more deeply, if at all, than one that traps itself in the perfect crystal, which gains 0.68 eV with its self-interaction avoided. So it may belong or pass to the host, and that charge may not be stable. Only the nearest neighbours are listed, so longer bonds may be left out. HSE06 often makes so wide a gap too narrow, by a few tenths of an eV or, in the widest, by over 2 eV, so levels may lie further from one edge or both than is given, and one just inside the true gap may be missed. The edges' error also passes into the formation energies of charged states, and of those with a shallow or localised carrier.", "The remaining notes are on the crystal's structure and ground state.", "Its volume ends 6% smaller than in the measured structure from which it began. The calculation leaves out thermal and zero-point expansion."], "on_the_method": {"known_error": "This sort of defect wasn't checked systematically, but donors' levels deeper than 0.1 eV were 0.4 eV from measured ones on average, and anion vacancies' 0.6 eV; formation energies were 0.5 eV off for Schottky and Frenkel pairs, nearly all in halides, and a like calculation of neutral oxygen vacancies was 0.8 eV off."}}, "run_times": {"this_property": ["Our DFT code, r²SCAN single point (26 atoms, 36 k-points): 14 s on 4 vCPUs (AMD EPYC).", "Our DFT code, r²SCAN single point (26 atoms, 175 k-points): 17 s on 16 vCPUs (AMD EPYC).", "Our DFT code, r²SCAN single point with band energies, 2 runs (26 atoms, 36 k-points): 8 s (bands at 156 k-points) and 10 s (bands at 59 k-points) on 16 vCPUs (AMD EPYC).", "Our DFT code, HSE06 single point with band energies (26 atoms, 24 k-points, bands at 2 k-points): 87 s on 16 vCPUs (AMD EPYC).", "Our DFT code, r²SCAN single point with band energies (26 atoms, 75 k-points, bands at 4 k-points): 8 s on 16 vCPUs (AMD EPYC).", "Our DFT code, r²SCAN DFPT Γ-point phonons, permittivity and Born charges with their ground state (26 atoms, 36 k-points, further k-points of its own for the field's response): 53 s on 16 vCPUs (AMD EPYC).", "pydefect, finite-size charge corrections, 11 runs: 2 to 3 s each on 4 vCPUs, summing to 26 s.", "Its runs, timed or not, include those on the perfect crystal, and any on an element, but not those behind its hull of competing phases."]}}